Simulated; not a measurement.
{"formula": "TaPd", "space_group": "P4/nmm", "property": "Raman spectrum", "method": {"name": "harmonic modes at Γ, from force constants by perturbation theory in r²SCAN", "program": "The DFT code, with our own scripts for the modes and their symmetries", "known_error": "In our tests on 8 metals, half of 23 measured Raman lines were met within 2.1%, but three were 13 to 15% off."}, "notes": ["The lines' areas aren't calculated.", "The k-points can move a metal's low modes far: in our tests a denser mesh raised one by half in one metal, and made a large imaginary one real in another.", "The values leave out spin–orbit coupling."], "caution": "Some of these results are doubtful; see the notes after them.", "structure": {"origin_choice": 2, "cell": {"a": 3.287, "c": 6.068}, "sites": [["Ta", "2c", 0.25, 0.25, 0.1446], ["Pd", "2c", 0.25, 0.25, 0.6307]], "relaxed_in": "r²SCAN", "starting_structure": "a calculated one from the Materials Project"}, "values": {"lines_allowed_by_symmetry": 4, "strongest_line_cm-1": null, "strongest_line_percent_of_area": null, "strongest_line_efficiency_1e-9_per_cm_per_sr": null, "total_efficiency_1e-9_per_cm_per_sr": null, "lines": [{"frequency_cm-1": 135, "symmetry": "Eg", "kinetic_energy_and_motion": "Ta 66%, Pd 34%"}, {"frequency_cm-1": 157, "symmetry": "A1g", "kinetic_energy_and_motion": "Ta 58%, Pd 42%"}, {"frequency_cm-1": 183, "symmetry": "Eg", "kinetic_energy_and_motion": "Pd 66%, Ta 34%"}, {"frequency_cm-1": 198, "symmetry": "A1g", "kinetic_energy_and_motion": "Pd 58%, Ta 42%"}], "optical_modes_by_where_symmetry_allows_them": {"Raman": "2A1g + 2Eg", "infrared": "A2u + Eu"}}, "ground_state": {"method": "r²SCAN", "program": "dft", "energy_above_hull_meV_per_atom": 0, "magnetic_order": "none"}, "notes_on_the_results": {"notes": ["In r²SCAN the crystal has no gap, so any laser would be in resonance.", "A separate calculation of its harmonic spectrum, by frozen waves, found no imaginary mode at its own wavevectors."]}, "run_times": {"this_property": ["r²SCAN DFPT Γ-point phonons with their ground state (4 atoms, 3,150 k-points): 90 s on 16 vCPUs (AMD EPYC)."]}}